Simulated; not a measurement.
{"material": "amorphous Si₅₃Ca₄₇ oxynitride with 37% N", "family": "silicate glasses and oxynitrides", "design": {"base": "Si", "second": "Ca", "second_percent": 47, "third": null, "third_percent": 0, "fourth": null, "fourth_percent": 0, "nitrogen": 37}, "nominal_atomic_percent": {"Ca": 20.51, "N": 20.85, "O": 35.5, "Si": 23.13}, "method": "One cell of this glass, which learned potentials quenched from the melt and DFT then relaxed. One cell's values scatter about the glass's. Springs kept the hot anions from pairing. So fast a quench leaves more disorder than a real glass has, and the composition may really crystallise or unmix. VASP then calculated the cells in r²SCAN+rVV10 at one k-point, without spin. A cell counts as relaxed if no force is over 0.15 eV/Å. A learned potential proposes how the ions follow a strain or a field, and directions in which it slides are pinned. That can leave one cell's modulus a fifth too high. The moduli are Voigt's averages, an upper bound. Neighbours are counted within 1.32 times the cation's usual distance to its three nearest anions, and their means are over the cations. The mean bond length averages each kind of bond's median. The formation energy is from the elements' crystals and molecules, whose runs had their own cutoff and k-meshes, with no correction. The electrons' responses are plain r²SCAN's. The spectrum is of independent electrons on a finer mesh, with the empty bands raised by HSE06's shift. Tauc's line is fitted where α is 30,000 to 200,000 per cm, and no gap is given where it ends well below the cells' lowest transitions. The index is at 633 nm, from ε∞ in a finite field, with that spectrum's dispersion.", "check_against_measurements": {"summary": "Against measurements on dense films and bulk glasses of oxides and oxynitrides, this method's mean error, and its root-mean-square error in a change, were: density 1% low and 5% (45 cases); Young's modulus 18% low and 21% (29 cases); index 1% high and 3% (34 cases); dielectric constant κ 3% low and 37% (76 cases); Tauc gap 13% low and 23% (31 cases, and 1 with no value). Over amorphous materials of all sorts, they were 1% high and 2% for 50 bond lengths, and 1% high and 13% for 53 coordination numbers. No formation energy or thermal conductivity was compared.", "properties": {"density": {"bar": "met", "least_change_taken_as_resolved": "12%"}, "Young's modulus": {"bar": "missed, with an error in a change of 21% (23% among films), against a bar of 11% and 64% for predicting no change", "least_change_taken_as_resolved": "26%"}, "refractive index": {"bar": "missed, with an error in a change of 4.1% among films, against a bar of 3.5% and 19% for predicting no change", "least_change_taken_as_resolved": "7%"}, "dielectric constant κ": {"bar": "missed, with an error in a change of 37% (45% among films), against a bar of 15% and 90% for predicting no change", "least_change_taken_as_resolved": "57%"}, "Tauc gap": {"bar": "missed, with an error in a change of 23%, against a bar of 9% and 39% for predicting no change", "least_change_taken_as_resolved": "26%"}, "mean bond length": {"bar": "missed, with an error in a change of 2.7% among films, against a bar of 2% and 22% for predicting no change", "least_change_taken_as_resolved": "4%"}, "mean coordination number": {"bar": "missed, with an error in a change of 13% (15% among films), against a bar of 10% and 69% for predicting no change", "least_change_taken_as_resolved": "17%"}}}, "atoms_in_the_cell": {"Ca": 20, "N": 20, "O": 34, "Si": 22}, "density_g_per_cm3": 3.012, "youngs_modulus_gpa": 132.048, "mean_coordination": 5.167, "mean_bond_length_angstrom": 2.138, "formation_energy_ev_per_atom": -2.51, "bulk_modulus_gpa": 102.37, "shear_modulus_gpa": 51.38, "failures": [], "structure_from_the_learned_potential": {"cubic_cell_side_angstrom": 10.75, "positions_angstrom": {"Ca": [[6.321, 5.664, 8.036], [8.49, 6.782, 10.713], [9.202, 2.408, 10.74], [1.082, 4.868, 10.268], [0.336, 6.252, 2.689], [4.634, 2.891, 5.924], [7.302, 9.799, 2.492], [4.375, 2.563, 10.212], [0.348, 9.933, 2.888], [6.347, 6.056, 3.581], [2.864, 6.067, 4.83], [10.181, 10.455, 7.45], [3.827, 9.753, 5.626], [4.705, 10.369, 10.709], [6.008, 2.86, 2.729], [9.103, 6.969, 5.307], [1.834, 1.463, 4.962], [6.619, 9.583, 7.877], [7.25, 2.072, 8.392], [2.539, 8.064, 8.566]], "N": [[9.356, 9.111, 0.776], [6.206, 6.333, 10.367], [6.961, 3.509, 10.184], [0.201, 1.729, 3.159], [2.949, 0.649, 9.552], [4.964, 7.706, 4.684], [0.593, 1.293, 0.471], [0.71, 2.837, 6.331], [5.073, 1.197, 1.522], [2.248, 3.298, 1.5], [6.273, 10.054, 5.475], [1.161, 8.21, 1.209], [7.818, 4.093, 7.148], [8.336, 0.687, 3.923], [10.515, 8.14, 6.944], [3.896, 8.094, 0.129], [10.208, 3.757, 8.794], [8.662, 8.841, 8.864], [9.201, 3.229, 4.837], [6.638, 9.062, 0.005]], "O": [[4.149, 9.539, 7.89], [3.415, 1.051, 6.74], [4.664, 4.027, 8.321], [0.766, 9.775, 9.665], [6.526, 4.19, 4.705], [0.848, 4.798, 4.303], [4.704, 4.361, 0.843], [2.342, 7.945, 6.114], [8.192, 0.506, 9.992], [8.248, 0.359, 6.86], [5.644, 7.732, 2.065], [10.137, 5.191, 6.41], [2.389, 0.635, 2.465], [5.361, 0.916, 8.649], [7.575, 8.092, 4.075], [3.083, 7.65, 2.814], [8.602, 2.974, 2.309], [8.898, 5.665, 3.355], [10.728, 7.373, 9.695], [6.804, 2.021, 5.767], [4.142, 1.635, 4.093], [2.667, 5.879, 8.763], [2.125, 3.416, 8.646], [7.095, 4.959, 1.728], [3.185, 4.604, 6.374], [4.048, 4.834, 3.238], [4.382, 9.882, 3.148], [0.549, 1.304, 8.544], [6.917, 7.553, 6.582], [0.277, 7.875, 4.289], [8.908, 6.209, 8.382], [9.747, 5.028, 0.998], [2.467, 5.864, 1.209], [1.023, 10.107, 5.41]], "Si": [[8.222, 9.655, 10.301], [2.699, 7.549, 1.18], [9.73, 7.695, 8.331], [8.675, 4.627, 2.158], [0.875, 8.487, 5.697], [3.169, 4.566, 7.979], [9.277, 4.692, 7.748], [7.681, 3.465, 5.598], [3.334, 4.514, 1.826], [0.101, 8.709, 0.033], [7.478, 0.504, 5.422], [4.531, 8.265, 3.18], [9.36, 2.032, 3.596], [6.241, 4.741, 0.223], [5.578, 7.737, 0.32], [0.682, 2.858, 7.98], [10.704, 3.994, 5.381], [6.455, 8.388, 5.245], [3.868, 0.406, 8.156], [1.339, 1.903, 1.856], [1.315, 0.628, 9.882], [4.04, 0.754, 2.723]]}}, "structure_relaxed_by_dft": {"cubic_cell_side_angstrom": 10.734, "positions_angstrom": {"Ca": [[6.321, 5.666, 8.026], [8.466, 6.787, 10.712], [9.174, 2.408, 0.0], [1.074, 4.828, 10.277], [0.329, 6.253, 2.684], [4.628, 2.889, 5.912], [7.336, 9.734, 2.477], [4.379, 2.564, 10.192], [0.329, 9.932, 2.892], [6.326, 6.036, 3.578], [2.861, 6.063, 4.824], [10.162, 10.439, 7.449], [3.823, 9.734, 5.623], [4.706, 10.359, 10.705], [5.985, 2.868, 2.718], [9.088, 6.941, 5.301], [1.846, 1.453, 4.946], [6.62, 9.58, 7.859], [7.244, 2.076, 8.379], [2.51, 8.058, 8.553]], "N": [[9.343, 9.114, 0.789], [6.192, 6.326, 10.342], [6.958, 3.494, 10.181], [0.203, 1.741, 3.157], [2.953, 0.644, 9.551], [4.959, 7.704, 4.677], [0.584, 1.289, 0.47], [0.724, 2.824, 6.308], [5.051, 1.225, 1.501], [2.242, 3.297, 1.474], [6.265, 10.038, 5.463], [1.157, 8.214, 1.221], [7.8, 4.095, 7.137], [8.336, 0.668, 3.913], [10.497, 8.125, 6.939], [3.888, 8.092, 0.131], [10.191, 3.727, 8.78], [8.64, 8.821, 8.86], [9.187, 3.218, 4.834], [6.638, 9.048, 0.028]], "O": [[4.146, 9.514, 7.881], [3.422, 1.045, 6.729], [4.668, 4.028, 8.318], [0.768, 9.759, 9.643], [6.502, 4.181, 4.699], [0.849, 4.798, 4.285], [4.695, 4.359, 0.83], [2.343, 7.937, 6.108], [8.179, 0.509, 9.965], [8.237, 0.357, 6.852], [5.638, 7.71, 2.061], [10.129, 5.173, 6.405], [2.381, 0.646, 2.468], [5.364, 0.906, 8.641], [7.574, 8.069, 4.067], [3.075, 7.638, 2.815], [8.575, 2.965, 2.31], [8.881, 5.652, 3.359], [10.705, 7.366, 9.695], [6.798, 2.013, 5.748], [4.147, 1.636, 4.087], [2.656, 5.88, 8.761], [2.126, 3.412, 8.631], [7.083, 4.968, 1.719], [3.192, 4.61, 6.366], [4.049, 4.83, 3.225], [4.376, 9.877, 3.128], [0.566, 1.291, 8.516], [6.909, 7.534, 6.571], [0.262, 7.87, 4.287], [8.893, 6.192, 8.381], [9.738, 5.013, 0.993], [2.455, 5.86, 1.204], [1.018, 10.097, 5.413]], "Si": [[8.211, 9.646, 10.29], [2.689, 7.544, 1.179], [9.711, 7.677, 8.327], [8.659, 4.619, 2.153], [0.869, 8.474, 5.697], [3.169, 4.569, 7.975], [9.265, 4.677, 7.742], [7.668, 3.464, 5.588], [3.326, 4.512, 1.813], [0.1, 8.708, 0.042], [7.471, 0.496, 5.407], [4.525, 8.259, 3.172], [9.345, 2.026, 3.592], [6.232, 4.738, 0.219], [5.566, 7.726, 0.32], [0.688, 2.846, 7.957], [10.695, 3.979, 5.365], [6.448, 8.376, 5.233], [3.866, 0.4, 8.151], [1.332, 1.907, 1.848], [1.313, 0.63, 9.865], [4.035, 0.761, 2.711]]}}, "run_times": ["melt and quench on the learned potential PET-MAD-S 1.6 (with VASP's single points, to correct its pressure), 6 runs (96 to 103 atoms): 5,352 to 6,478 s each on 4 vCPUs (Intel Xeon).", "r²SCAN+rVV10 relaxation in VASP, 6 runs (96 to 103 atoms): 194 to 386 s each on 16 vCPUs (AMD EPYC, Intel Xeon).", "r²SCAN response to a field in VASP, 4 runs (96 to 97 atoms): 689 to 1,609 s each on 16 vCPUs (AMD EPYC, Intel Xeon).", "r²SCAN+rVV10 force constants in VASP, 4 runs (96 to 97 atoms): 455 to 822 s each on 16 vCPUs (AMD EPYC, Intel Xeon).", "r²SCAN+rVV10 elastic constants in VASP, 6 runs (96 to 103 atoms): 521 to 778 s each on 16 vCPUs (AMD EPYC, Intel Xeon).", "HSE06 levels in VASP, 4 runs (96 to 97 atoms): 130 to 193 s each on 16 vCPUs (AMD EPYC, Intel Xeon).", "r²SCAN optical spectrum in VASP, 4 runs (96 to 97 atoms): 415 to 726 s each on 16 vCPUs (AMD EPYC, Intel Xeon)."]}